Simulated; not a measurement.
{"formula": "BaUTiO6", "space_group": "P2_1/c", "property": "refractive index and optical absorption", "method": {"name": "r²SCAN by independent particles, moved to HSE06's gap, without excitons, local fields, phonons or spin–orbit coupling", "program": "dft", "known_error": "In our tests on 54 crystals with direct gaps over 1.2 eV, it missed the refractive index measured below the gap by 3% on average, while Abbe numbers were about a quarter too high, and absorption near the edge was often only half the measured."}, "notes": ["The onsets share the error of HSE06's gap.", "The remaining notes are on the crystal's structure and ground state.", "Where empty 5f levels set the gap, that in r²SCAN can be far narrower than a hybrid functional's, and we haven't tested it against measurement.", "With spin–orbit coupling a gap in r²SCAN is usually too narrow, so it needn't be nearer the real one than the gap without."], "caution": "Some of these results are doubtful; see the notes after them.", "structure": {"cell": {"a": 6.489, "b": 8.605, "c": 10.25, "beta": 103.37}, "sites": [["Ba", "4e", 0.0374, 0.2335, 0.3418], ["U", "4e", 0.4764, 0.0178, 0.178], ["Ti", "4e", 0.3857, 0.6515, 0.951], ["O", "4e", 0.1214, 0.6613, 0.9475], ["O", "4e", 0.1861, 0.0418, 0.1271], ["O", "4e", 0.2332, 0.0099, 0.7635], ["O", "4e", 0.4169, 0.7151, 0.7774], ["O", "4e", 0.4266, 0.0612, 0.3875], ["O", "4e", 0.4903, 0.1509, 0.9868]], "relaxed_in": "r²SCAN", "starting_structure": "a measured one from the Crystallography Open Database"}, "values": {"refractive_index_at_long_wavelengths": 1.99, "electronic_permittivity": 3.96, "refractive_index_at_589_nm": 2.04, "refractive_index_at_589_nm_by_polarisation": {"along b": 2.0, "nearly perpendicular to the ab plane": 2.03, "at 9° from a": 2.09}, "birefringence_at_long_wavelengths": 0.108, "birefringence_at_589_nm": 0.094, "abbe_number": 25, "onset_of_direct_absorption_at_1_per_μm_eV": 4.04, "onset_above_band_gap_eV": 0.16, "onset_of_direct_absorption_at_10_per_μm_eV": 4.29, "direct_absorption_at_589_nm_per_μm": 0, "efficiency_of_an_ideal_solar_cell_0.5_μm_thick_by_direct_absorption_percent": 0.0}, "ground_state": {"method": "r²SCAN", "program": "dft", "energy_above_hull_meV_per_atom": 0, "magnetic_order": "none"}, "notes_on_the_results": {"notes": ["Every transition is moved up by 1.57 eV, which makes the least direct gap 3.89 eV, as in HSE06. That is also its band gap, to within 0.02 eV.", "The transition across r²SCAN's least direct gap, at Γ, is forbidden or nearly so: its Kane energy 2|p|²/m is under 0.01 eV. No transition at that point up to 3.0 eV higher has a mean Kane energy of 1 eV.", "Some polarisation reaches 1 per μm at 4.01 eV, and at 4.39 eV all of them do, a spread of 0.39 eV. The first polarisation lies along c and the last nearly perpendicular to the bc plane, 84° apart.", "Up to 11 eV, the mean ε₂, smoothed by 0.1 eV, has peaks of 3.1 at 4.8 eV, 4.5 at 9.3 eV and 5.1 at 10.8 eV.", "With an empty 5f shell, the real absorption can begin far under HSE06's gap. UO₃'s begins about 1 eV under it (Wei et al., Chem. Sci. 16, 6744, 2025), and uranyl salts absorb from 2.5 eV (Skrodzki et al., Sci. Rep. 8, 11629, 2018), though our HSE06 gives UO₂F₂ a gap of 5.0 eV. If p, d or f levels of uranium form a band edge, spin–orbit coupling mixes them, which can brighten a weak or forbidden transition, though not one that parity forbids, and can shrink the spread between polarisations. r²SCAN misplaces the f levels of uranium, so the transitions from or to them are unreliable.", "Spin–orbit coupling, which is left out, narrows the least direct gap by 0.38 eV, and may move the onsets by as much.", "A uranyl group also absorbs light from about 2.5 eV (Skrodzki et al., 2018, Sci. Rep. 8, 11629), by an excitation within the group, which a band gap leaves out.", "The remaining notes are on the crystal's structure and ground state.", "The ground state's band edges weren't searched for again with spin–orbit coupling, so its gap with that may be too wide."]}, "run_times": {"this_property": ["HSE06 single point with band energies (36 atoms, 24 k-points, bands at 5 k-points): 7.7 min on 32 vCPUs (AMD EPYC).", "r²SCAN single point with independent-particle optics (36 atoms, 36 k-points, 347 bands, k·p interpolation between the k-points): 96 s on 16 vCPUs (AMD EPYC).", "r²SCAN single point with independent-particle optics (36 atoms, 36 k-points, 1 k-point for the optics, 141 empty bands): 29 s on 16 vCPUs (AMD EPYC).", "Together these used 4.7 vCPU-hours."]}}